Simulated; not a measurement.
{"material": "amorphous Lu₀.₆Ga₀.₄O₁.₅ on 4H-SiC", "family": "amorphous insulators on GaN and silicon carbide", "design": {"channel": "4H-SiC", "host": "Lu", "guest": "Ga", "share": 0.4, "nitrogen": 0}, "what": "one periodic stack of amorphous Lu₀.₆Ga₀.₄O₁.₅ and 4H-SiC(0001), with two interfaces", "formula": "Ga16Lu24C120H24O72Si120", "method": "Quenched from the melt with the learned potential PET-MAD, and partly relaxed in r²SCAN with the channel's inner planes held. The barriers use this stack's line-up, HSE06 edges for the channel, and dielectric-dependent PBE0 edges for the vibrating glass. The channel is two mirrored halves, whose backs are capped with hydrogen and face each other across a gap.", "check_against_measurements": {"summary": "Barriers for holes were compared with 18 photoemission values from three groups, mostly of simple oxides on GaN. A change of insulator within one group's values was 0.63 eV off, against 1.03 eV for predicting no change, but among the metal oxides alone it was hardly better than predicting no change. Barriers for electrons failed the same check (1.6 eV off, no better than no change), and oxynitrides, the interface's own dipole and the other properties are unchecked.", "properties": {"barrier for holes": {"bar": "missed, with an error in a change of 0.63 eV, where 0.5 was allowed and predicting no change gives 1.03", "least_change_taken_as_resolved": "0.65 eV"}}, "failed": {"barrier for electrons": "an error in a change of 1.63 eV, against a bar of 0.50 and 1.60 for predicting no change"}}, "known_limit": "Against 12 measured cases on GaN and SiC, ten of this method's conduction edges were within about 0.8 eV, as often high as low. MgO's was about 3 eV too low, and that of an oxide of Al and Ti 1.5 eV too high. So a change in the barrier for electrons between insulators was no better than predicting none.", "caveats": ["By our own rule, a cell is partly crystallised if its cations' strongest Bragg peak is over half a perfect crystal's. Glassy ones have 0.15 to 0.4 of it, and some lie between.", "The hybrid's gaps of these glasses can miss those of real films by about 2 eV either way. Silica's is 9.9 eV against a measured 8.9 (Afanas'ev and Stesmans, 2000), and MgO's barriers on GaN are 2.3 eV for holes and 0.1 for electrons, against a measured 1.2 and 2.8 (Supardan and colleagues, 2019)."], "quench_ps": 13.8, "partly_crystallised": false, "strongest_bragg_peak_of_the_cations": 0.34, "barriers_ev": {"electrons": 0.057, "holes": 2.153}, "r2scan_gap_at_one_k_point_ev": 2.854, "largest_force_left_ev_angstrom": 0.035, "structure_from_learned_potential": {"lattice_angstrom": [[9.228, 5.328, 0.0], [-9.228, 5.328, 0.0], [0.0, 0.0, 43.912]], "sites_fractional": [["Si", 0.9984, 0.4994, 0.6249], ["Si", 0.1666, 0.8356, 0.6251], ["Si", 0.999, 0.0023, 0.6247], ["Si", 0.1691, 0.3355, 0.6245], ["Si", 0.3321, 0.664, 0.6244], ["Si", 0.3329, 0.1666, 0.6249], ["Si", 0.4986, 0.5023, 0.6238], ["Si", 0.6705, 0.8377, 0.6243], ["Si", 0.4997, 0.0026, 0.6235], ["Si", 0.6674, 0.3327, 0.6235], ["Si", 0.8308, 0.6648, 0.6238], ["Si", 0.8333, 0.1697, 0.6237], ["C", 0.1664, 0.6679, 0.6111], ["C", 0.3331, 0.0012, 0.6101], ["C", 0.1672, 0.1675, 0.6106], ["C", 0.3326, 0.5003, 0.6093], ["C", 0.4997, 0.834, 0.6108], ["C", 0.4997, 0.3342, 0.6105], ["C", 0.6654, 0.6687, 0.6099], ["C", 0.8345, 0.0032, 0.6098], ["C", 0.6664, 0.1666, 0.6093], ["C", 0.8328, 0.499, 0.6095], ["C", 0.9997, 0.8351, 0.6105], ["C", 0.0015, 0.3343, 0.6102], ["Si", 0.1664, 0.6669, 0.5673], ["Si", 0.333, 0.0002, 0.5668], ["Si", 0.1667, 0.1667, 0.5671], ["Si", 0.333, 0.5, 0.5665], ["Si", 0.4998, 0.8332, 0.5671], ["Si", 0.4998, 0.3334, 0.567], ["Si", 0.6663, 0.6671, 0.5669], ["Si", 0.8337, 0.0005, 0.5667], ["Si", 0.6667, 0.1666, 0.5664], ["Si", 0.8333, 0.4997, 0.5667], ["Si", 0.0001, 0.8338, 0.5672], ["Si", 0.0003, 0.3335, 0.5669], ["C", 0.1667, 0.5, 0.5525], ["C", 0.3333, 0.8333, 0.5525], ["C", 0.1667, 1.0, 0.5525], ["C", 0.3333, 0.3333, 0.5525], ["C", 0.5, 0.6667, 0.5525], ["C", 0.5, 0.1667, 0.5525], ["C", 0.6667, 0.5, 0.5525], ["C", 0.8333, 0.8333, 0.5525], ["C", 0.6667, 1.0, 0.5525], ["C", 0.8333, 0.3333, 0.5525], ["C", 0.0, 0.6667, 0.5525], ["C", 0.0, 0.1667, 0.5525], ["Si", 0.1667, 0.5, 0.5094], ["Si", 0.3333, 0.8333, 0.5094], ["Si", 0.1667, 1.0, 0.5094], ["Si", 0.3333, 0.3333, 0.5094], ["Si", 0.5, 0.6667, 0.5094], ["Si", 0.5, 0.1667, 0.5094], ["Si", 0.6667, 0.5, 0.5094], ["Si", 0.8333, 0.8333, 0.5094], ["Si", 0.6667, 1.0, 0.5094], ["Si", 0.8333, 0.3333, 0.5094], ["Si", 0.0, 0.6667, 0.5094], ["Si", 0.0, 0.1667, 0.5094], ["C", 0.1667, 0.6667, 0.495], ["C", 0.3333, 0.0, 0.495], ["C", 0.1667, 0.1667, 0.495], ["C", 0.3333, 0.5, 0.495], ["C", 0.5, 0.8333, 0.495], ["C", 0.5, 0.3333, 0.495], ["C", 0.6667, 0.6667, 0.495], ["C", 0.8333, 0.0, 0.495], ["C", 0.6667, 0.1667, 0.495], ["C", 0.8333, 0.5, 0.495], ["C", 0.0, 0.8333, 0.495], ["C", 0.0, 0.3333, 0.495], ["Si", 0.1667, 0.6667, 0.452], ["Si", 0.3333, 0.0, 0.452], ["Si", 0.1667, 0.1667, 0.452], ["Si", 0.3333, 0.5, 0.452], ["Si", 0.5, 0.8333, 0.452], ["Si", 0.5, 0.3333, 0.452], ["Si", 0.6667, 0.6667, 0.452], ["Si", 0.8333, 0.0, 0.452], ["Si", 0.6667, 0.1667, 0.452], ["Si", 0.8333, 0.5, 0.452], ["Si", 0.0, 0.8333, 0.452], ["Si", 0.0, 0.3333, 0.452], ["C", 1.0, 0.5, 0.4378], ["C", 0.1667, 0.8333, 0.4378], ["C", 0.0, 0.0, 0.4378], ["C", 0.1667, 0.3333, 0.4378], ["C", 0.3333, 0.6667, 0.4378], ["C", 0.3333, 0.1667, 0.4378], ["C", 0.5, 0.5, 0.4378], ["C", 0.6667, 0.8333, 0.4378], ["C", 0.5, 1.0, 0.4378], ["C", 0.6667, 0.3333, 0.4378], ["C", 0.8333, 0.6667, 0.4378], ["C", 0.8333, 0.1667, 0.4378], ["Si", 1.0, 0.5, 0.3947], ["Si", 0.1667, 0.8333, 0.3947], ["Si", 0.0, 0.0, 0.3947], ["Si", 0.1667, 0.3333, 0.3947], ["Si", 0.3333, 0.6667, 0.3947], ["Si", 0.3333, 0.1667, 0.3947], ["Si", 0.5, 0.5, 0.3947], ["Si", 0.6667, 0.8333, 0.3947], ["Si", 0.5, 1.0, 0.3947], ["Si", 0.6667, 0.3333, 0.3947], ["Si", 0.8333, 0.6667, 0.3947], ["Si", 0.8333, 0.1667, 0.3947], ["C", 0.1667, 0.6667, 0.3804], ["C", 0.3333, 0.0, 0.3804], ["C", 0.1667, 0.1667, 0.3804], ["C", 0.3333, 0.5, 0.3804], ["C", 0.5, 0.8333, 0.3804], ["C", 0.5, 0.3333, 0.3804], ["C", 0.6667, 0.6667, 0.3804], ["C", 0.8333, 0.0, 0.3804], ["C", 0.6667, 0.1667, 0.3804], ["C", 0.8333, 0.5, 0.3804], ["C", 0.0, 0.8333, 0.3804], ["C", 0.0, 0.3333, 0.3804], ["H", 0.1667, 0.6667, 0.356], ["H", 0.3333, 0.0, 0.356], ["H", 0.1667, 0.1667, 0.356], ["H", 0.3333, 0.5, 0.356], ["H", 0.5, 0.8333, 0.356], ["H", 0.5, 0.3333, 0.356], ["H", 0.6667, 0.6667, 0.356], ["H", 0.8333, 0.0, 0.356], ["H", 0.6667, 0.1667, 0.356], ["H", 0.8333, 0.5, 0.356], ["H", 0.0, 0.8333, 0.356], ["H", 0.0, 0.3333, 0.356], ["Si", 0.0, 0.5079, 0.9992], ["Si", 0.1687, 0.8409, 0.9992], ["Si", 0.9977, 0.0025, 0.9988], ["Si", 0.1654, 0.3371, 0.999], ["Si", 0.3268, 0.6683, 0.0008], ["Si", 0.3316, 0.1743, 0.9992], ["Si", 0.4996, 0.5061, 0.0], ["Si", 0.6668, 0.8393, 0.0013], ["Si", 0.4998, 0.9996, 0.9992], ["Si", 0.6667, 0.3368, 0.0001], ["Si", 0.8324, 0.6716, 0.9993], ["Si", 0.8352, 0.1745, 0.9993], ["C", 0.1634, 0.6716, 0.0146], ["C", 0.3354, 0.0072, 0.0134], ["C", 0.1637, 0.1693, 0.0135], ["C", 0.3315, 0.5015, 0.014], ["C", 0.4979, 0.834, 0.0147], ["C", 0.5006, 0.3388, 0.0137], ["C", 0.6667, 0.6708, 0.0142], ["C", 0.834, 0.0065, 0.014], ["C", 0.6667, 0.1696, 0.0136], ["C", 0.832, 0.5042, 0.0137], ["C", 0.9987, 0.837, 0.0135], ["C", 0.0012, 0.3402, 0.0135], ["Si", 0.1657, 0.6674, 0.0573], ["Si", 0.3337, 0.0014, 0.0568], ["Si", 0.1659, 0.1667, 0.0569], ["Si", 0.3328, 0.4998, 0.0572], ["Si", 0.4995, 0.8335, 0.0575], ["Si", 0.5001, 0.3341, 0.0572], ["Si", 0.6667, 0.6671, 0.0574], ["Si", 0.8338, 0.0016, 0.0572], ["Si", 0.6667, 0.167, 0.057], ["Si", 0.8333, 0.5009, 0.0571], ["Si", 0.9997, 0.8339, 0.0569], ["Si", 0.0005, 0.3347, 0.057], ["C", 0.1667, 0.5, 0.0716], ["C", 0.3333, 0.8333, 0.0716], ["C", 0.1667, 1.0, 0.0716], ["C", 0.3333, 0.3333, 0.0716], ["C", 0.5, 0.6667, 0.0716], ["C", 0.5, 0.1667, 0.0716], ["C", 0.6667, 0.5, 0.0716], ["C", 0.8333, 0.8333, 0.0716], ["C", 0.6667, 1.0, 0.0716], ["C", 0.8333, 0.3333, 0.0716], ["C", 0.0, 0.6667, 0.0716], ["C", 0.0, 0.1667, 0.0716], ["Si", 0.1667, 0.5, 0.1147], ["Si", 0.3333, 0.8333, 0.1147], ["Si", 0.1667, 1.0, 0.1147], ["Si", 0.3333, 0.3333, 0.1147], ["Si", 0.5, 0.6667, 0.1147], ["Si", 0.5, 0.1667, 0.1147], ["Si", 0.6667, 0.5, 0.1147], ["Si", 0.8333, 0.8333, 0.1147], ["Si", 0.6667, 1.0, 0.1147], ["Si", 0.8333, 0.3333, 0.1147], ["Si", 0.0, 0.6667, 0.1147], ["Si", 0.0, 0.1667, 0.1147], ["C", 0.1667, 0.6667, 0.129], ["C", 0.3333, 0.0, 0.129], ["C", 0.1667, 0.1667, 0.129], ["C", 0.3333, 0.5, 0.129], ["C", 0.5, 0.8333, 0.129], ["C", 0.5, 0.3333, 0.129], ["C", 0.6667, 0.6667, 0.129], ["C", 0.8333, 0.0, 0.129], ["C", 0.6667, 0.1667, 0.129], ["C", 0.8333, 0.5, 0.129], ["C", 0.0, 0.8333, 0.129], ["C", 0.0, 0.3333, 0.129], ["Si", 0.1667, 0.6667, 0.172], ["Si", 0.3333, 0.0, 0.172], ["Si", 0.1667, 0.1667, 0.172], ["Si", 0.3333, 0.5, 0.172], ["Si", 0.5, 0.8333, 0.172], ["Si", 0.5, 0.3333, 0.172], ["Si", 0.6667, 0.6667, 0.172], ["Si", 0.8333, 0.0, 0.172], ["Si", 0.6667, 0.1667, 0.172], ["Si", 0.8333, 0.5, 0.172], ["Si", 0.0, 0.8333, 0.172], ["Si", 0.0, 0.3333, 0.172], ["C", 1.0, 0.5, 0.1862], ["C", 0.1667, 0.8333, 0.1862], ["C", 0.0, 0.0, 0.1862], ["C", 0.1667, 0.3333, 0.1862], ["C", 0.3333, 0.6667, 0.1862], ["C", 0.3333, 0.1667, 0.1862], ["C", 0.5, 0.5, 0.1862], ["C", 0.6667, 0.8333, 0.1862], ["C", 0.5, 1.0, 0.1862], ["C", 0.6667, 0.3333, 0.1862], ["C", 0.8333, 0.6667, 0.1862], ["C", 0.8333, 0.1667, 0.1862], ["Si", 1.0, 0.5, 0.2294], ["Si", 0.1667, 0.8333, 0.2294], ["Si", 0.0, 0.0, 0.2294], ["Si", 0.1667, 0.3333, 0.2294], ["Si", 0.3333, 0.6667, 0.2294], ["Si", 0.3333, 0.1667, 0.2294], ["Si", 0.5, 0.5, 0.2294], ["Si", 0.6667, 0.8333, 0.2294], ["Si", 0.5, 1.0, 0.2294], ["Si", 0.6667, 0.3333, 0.2294], ["Si", 0.8333, 0.6667, 0.2294], ["Si", 0.8333, 0.1667, 0.2294], ["C", 0.1667, 0.6667, 0.2437], ["C", 0.3333, 0.0, 0.2437], ["C", 0.1667, 0.1667, 0.2437], ["C", 0.3333, 0.5, 0.2437], ["C", 0.5, 0.8333, 0.2437], ["C", 0.5, 0.3333, 0.2437], ["C", 0.6667, 0.6667, 0.2437], ["C", 0.8333, 0.0, 0.2437], ["C", 0.6667, 0.1667, 0.2437], ["C", 0.8333, 0.5, 0.2437], ["C", 0.0, 0.8333, 0.2437], ["C", 0.0, 0.3333, 0.2437], ["H", 0.1667, 0.6667, 0.2681], ["H", 0.3333, 0.0, 0.2681], ["H", 0.1667, 0.1667, 0.2681], ["H", 0.3333, 0.5, 0.2681], ["H", 0.5, 0.8333, 0.2681], ["H", 0.5, 0.3333, 0.2681], ["H", 0.6667, 0.6667, 0.2681], ["H", 0.8333, 0.0, 0.2681], ["H", 0.6667, 0.1667, 0.2681], ["H", 0.8333, 0.5, 0.2681], ["H", 0.0, 0.8333, 0.2681], ["H", 0.0, 0.3333, 0.2681], ["O", 0.3407, 0.6548, 0.662], ["Lu", 0.5096, 0.2721, 0.8693], ["O", 0.8271, 0.1753, 0.6618], ["Lu", 0.1701, 0.1755, 0.6963], ["O", 0.8297, 0.9688, 0.7686], ["Ga", 0.3419, 0.508, 0.6893], ["O", 0.4989, 0.3611, 0.9151], ["O", 0.6812, 0.0182, 0.7099], ["O", 0.8486, 0.1973, 0.9616], ["O", 0.1668, 0.2279, 0.9098], ["O", 0.2859, 0.5175, 0.7612], ["O", 0.4974, 0.1633, 0.7114], ["Lu", 0.787, 0.9263, 0.8154], ["O", 0.378, 0.1777, 0.7836], ["O", 0.1705, 0.8475, 0.6626], ["O", 0.5298, 0.8652, 0.8956], ["Lu", 0.0326, 0.7093, 0.9299], ["Lu", 0.4973, 0.8297, 0.6906], ["O", 0.0484, 0.3896, 0.8475], ["O", 0.1536, 0.4725, 0.711], ["O", 0.3119, 0.6625, 0.9644], ["Lu", 0.3908, 0.6658, 0.8007], ["O", 0.6321, 0.2058, 0.9003], ["O", 0.6065, 0.4818, 0.7712], ["O", 0.005, 0.9644, 0.8223], ["Lu", 0.2471, 0.0534, 0.8202], ["O", 0.8606, 0.0274, 0.9123], ["O", 0.8812, 0.6884, 0.7813], ["Ga", 0.0904, 0.4204, 0.807], ["O", 0.1263, 0.6642, 0.892], ["O", 0.7277, 0.0704, 0.8379], ["O", 0.1505, 0.1957, 0.7517], ["O", 0.1263, 0.6058, 0.7942], ["Lu", 0.0304, 0.9609, 0.7569], ["Lu", 0.8215, 0.4961, 0.7501], ["Ga", 0.9734, 0.3542, 0.689], ["O", 0.3364, 0.1975, 0.9621], ["O", 0.4999, 0.515, 0.9618], ["O", 0.8231, 0.655, 0.66], ["Lu", 0.4793, 0.7257, 0.9357], ["O", 0.4501, 0.0673, 0.8403], ["Ga", 0.8361, 0.9956, 0.6885], ["Lu", 0.6933, 0.5609, 0.818], ["O", 0.6704, 0.8422, 0.9639], ["O", 0.3716, 0.5276, 0.9055], ["O", 0.9939, 0.493, 0.6618], ["O", 0.4879, 0.4986, 0.6612], ["Lu", 0.9399, 0.483, 0.8717], ["O", 0.6819, 0.701, 0.9154], ["Lu", 0.4718, 0.138, 0.9359], ["Lu", 0.2571, 0.3947, 0.8624], ["Lu", 0.4133, 0.0261, 0.7575], ["O", 0.9728, 0.1875, 0.7099], ["O", 0.9851, 0.001, 0.9611], ["Lu", 0.2211, 0.6765, 0.7436], ["O", 0.3627, 0.366, 0.7139], ["O", 0.494, 0.6632, 0.7163], ["O", 0.8219, 0.5098, 0.9129], ["Ga", 0.1216, 0.3515, 0.745], ["O", 0.3773, 0.6807, 0.8486], ["O", 0.162, 0.8419, 0.8397], ["O", 0.1796, 0.3423, 0.6622], ["O", 0.6703, 0.3376, 0.9617], ["Ga", 0.8228, 0.8706, 0.9369], ["O", 0.015, 0.8806, 0.895], ["O", 0.4009, 0.8299, 0.7731], ["O", 0.2673, 0.1911, 0.8589], ["O", 0.1644, 0.9858, 0.7146], ["O", 0.9937, 0.0122, 0.6626], ["Ga", 0.3363, 0.3674, 0.9349], ["O", 0.6365, 0.1447, 0.7781], ["Ga", 0.0554, 0.7303, 0.804], ["O", 0.732, 0.5694, 0.718], ["O", 0.4983, 0.0106, 0.6617], ["Ga", 0.8359, 0.3603, 0.9384], ["Ga", 0.9608, 0.8195, 0.8545], ["O", 0.1751, 0.8981, 0.7785], ["Lu", 0.6747, 0.7055, 0.7467], ["O", 0.9883, 0.5138, 0.9615], ["Ga", 0.6664, 0.527, 0.9326], ["Lu", 0.5635, 0.3981, 0.6931], ["Lu", 0.3735, 0.361, 0.7693], ["Ga", 0.6293, 0.1603, 0.8201], ["O", 0.0167, 0.6453, 0.7295], ["O", 0.508, 0.4747, 0.8513], ["O", 0.6612, 0.3177, 0.661], ["Lu", 0.5568, 0.6773, 0.873], ["O", 0.9247, 0.3082, 0.9076], ["O", 0.1654, 0.3339, 0.9609], ["O", 0.3443, 0.8686, 0.7151], ["O", 0.6101, 0.7174, 0.7962], ["O", 0.9761, 0.3247, 0.7728], ["Lu", 0.9696, 0.7564, 0.6948], ["Ga", 0.1757, 0.0691, 0.894], ["Lu", 0.7224, 0.0799, 0.8875], ["O", 0.328, 0.1593, 0.6629], ["O", 0.7594, 0.7669, 0.8495], ["Lu", 0.3215, 0.8372, 0.8704], ["O", 0.1708, 0.8477, 0.9626], ["O", 0.504, 0.9927, 0.9624], ["Lu", 0.7969, 0.1363, 0.7504], ["O", 0.8107, 0.3181, 0.7159], ["O", 0.8657, 0.8698, 0.7168], ["O", 0.2612, 0.4063, 0.812], ["O", 0.6917, 0.3477, 0.8358], ["Ga", 0.6591, 0.1726, 0.6886], ["O", 0.3235, 0.0282, 0.8995], ["Ga", 0.3212, 0.9991, 0.6886], ["O", 0.6826, 0.859, 0.6617], ["O", 0.9096, 0.63, 0.84], ["O", 0.8281, 0.6761, 0.9609], ["Ga", 0.998, 0.2012, 0.9332]]}, "structure_after_r2scan": {"lattice_angstrom": [[9.228, 5.328, 0.0], [-9.228, 5.328, 0.0], [0.0, 0.0, 43.912]], "sites_fractional": [["Si", 0.9986, 0.4969, 0.6253], ["Si", 0.1667, 0.8321, 0.6248], ["Si", 0.9989, 0.9992, 0.6244], ["Si", 0.1687, 0.3323, 0.6244], ["Si", 0.3323, 0.6606, 0.6244], ["Si", 0.3334, 0.1633, 0.6248], ["Si", 0.4988, 0.4989, 0.6238], ["Si", 0.671, 0.8346, 0.6241], ["Si", 0.4997, 0.9989, 0.6235], ["Si", 0.6676, 0.3297, 0.6237], ["Si", 0.8309, 0.6623, 0.6238], ["Si", 0.8333, 0.1671, 0.6236], ["C", 0.1665, 0.6647, 0.611], ["C", 0.3333, 0.9982, 0.61], ["C", 0.1675, 0.1649, 0.6106], ["C", 0.3327, 0.4973, 0.6093], ["C", 0.4999, 0.831, 0.6108], ["C", 0.5001, 0.3314, 0.6105], ["C", 0.6655, 0.6659, 0.6099], ["C", 0.8347, 0.0011, 0.6097], ["C", 0.6662, 0.1637, 0.6093], ["C", 0.8331, 0.4966, 0.6097], ["C", 0.9998, 0.8324, 0.6104], ["C", 0.0014, 0.332, 0.6103], ["Si", 0.1663, 0.6661, 0.5674], ["Si", 0.3331, 0.9997, 0.5668], ["Si", 0.1668, 0.1663, 0.5671], ["Si", 0.333, 0.4994, 0.5666], ["Si", 0.4998, 0.8327, 0.5671], ["Si", 0.4999, 0.333, 0.5671], ["Si", 0.6662, 0.6665, 0.5669], ["Si", 0.8337, 0.0003, 0.5667], ["Si", 0.6666, 0.1661, 0.5665], ["Si", 0.8334, 0.4992, 0.5669], ["Si", 0.0001, 0.8333, 0.5672], ["Si", 0.0003, 0.3332, 0.567], ["C", 0.1667, 0.5, 0.5525], ["C", 0.3333, 0.8333, 0.5525], ["C", 0.1667, 1.0, 0.5525], ["C", 0.3333, 0.3333, 0.5525], ["C", 0.5, 0.6667, 0.5525], ["C", 0.5, 0.1667, 0.5525], ["C", 0.6667, 0.5, 0.5525], ["C", 0.8333, 0.8333, 0.5525], ["C", 0.6667, 1.0, 0.5525], ["C", 0.8333, 0.3333, 0.5525], ["C", 0.0, 0.6667, 0.5525], ["C", 0.0, 0.1667, 0.5525], ["Si", 0.1667, 0.5, 0.5094], ["Si", 0.3333, 0.8333, 0.5094], ["Si", 0.1667, 1.0, 0.5094], ["Si", 0.3333, 0.3333, 0.5094], ["Si", 0.5, 0.6667, 0.5094], ["Si", 0.5, 0.1667, 0.5094], ["Si", 0.6667, 0.5, 0.5094], ["Si", 0.8333, 0.8333, 0.5094], ["Si", 0.6667, 1.0, 0.5094], ["Si", 0.8333, 0.3333, 0.5094], ["Si", 0.0, 0.6667, 0.5094], ["Si", 0.0, 0.1667, 0.5094], ["C", 0.1667, 0.6667, 0.495], ["C", 0.3333, 0.0, 0.495], ["C", 0.1667, 0.1667, 0.495], ["C", 0.3333, 0.5, 0.495], ["C", 0.5, 0.8333, 0.495], ["C", 0.5, 0.3333, 0.495], ["C", 0.6667, 0.6667, 0.495], ["C", 0.8333, 0.0, 0.495], ["C", 0.6667, 0.1667, 0.495], ["C", 0.8333, 0.5, 0.495], ["C", 0.0, 0.8333, 0.495], ["C", 0.0, 0.3333, 0.495], ["Si", 0.1667, 0.6667, 0.452], ["Si", 0.3333, 0.0, 0.452], ["Si", 0.1667, 0.1667, 0.452], ["Si", 0.3333, 0.5, 0.452], ["Si", 0.5, 0.8333, 0.452], ["Si", 0.5, 0.3333, 0.452], ["Si", 0.6667, 0.6667, 0.452], ["Si", 0.8333, 0.0, 0.452], ["Si", 0.6667, 0.1667, 0.452], ["Si", 0.8333, 0.5, 0.452], ["Si", 0.0, 0.8333, 0.452], ["Si", 0.0, 0.3333, 0.452], ["C", 1.0, 0.5, 0.4378], ["C", 0.1667, 0.8333, 0.4378], ["C", 0.0, 0.0, 0.4378], ["C", 0.1667, 0.3333, 0.4378], ["C", 0.3333, 0.6667, 0.4378], ["C", 0.3333, 0.1667, 0.4378], ["C", 0.5, 0.5, 0.4378], ["C", 0.6667, 0.8333, 0.4378], ["C", 0.5, 1.0, 0.4378], ["C", 0.6667, 0.3333, 0.4378], ["C", 0.8333, 0.6667, 0.4378], ["C", 0.8333, 0.1667, 0.4378], ["Si", 1.0, 0.5, 0.3947], ["Si", 0.1667, 0.8333, 0.3947], ["Si", 0.0, 0.0, 0.3947], ["Si", 0.1667, 0.3333, 0.3947], ["Si", 0.3333, 0.6667, 0.3947], ["Si", 0.3333, 0.1667, 0.3947], ["Si", 0.5, 0.5, 0.3947], ["Si", 0.6667, 0.8333, 0.3947], ["Si", 0.5, 1.0, 0.3947], ["Si", 0.6667, 0.3333, 0.3947], ["Si", 0.8333, 0.6667, 0.3947], ["Si", 0.8333, 0.1667, 0.3947], ["C", 0.1667, 0.6667, 0.3804], ["C", 0.3333, 0.0, 0.3804], ["C", 0.1667, 0.1667, 0.3804], ["C", 0.3333, 0.5, 0.3804], ["C", 0.5, 0.8333, 0.3804], ["C", 0.5, 0.3333, 0.3804], ["C", 0.6667, 0.6667, 0.3804], ["C", 0.8333, 0.0, 0.3804], ["C", 0.6667, 0.1667, 0.3804], ["C", 0.8333, 0.5, 0.3804], ["C", 0.0, 0.8333, 0.3804], ["C", 0.0, 0.3333, 0.3804], ["H", 0.1667, 0.6667, 0.356], ["H", 0.3333, 0.0, 0.356], ["H", 0.1667, 0.1667, 0.356], ["H", 0.3333, 0.5, 0.356], ["H", 0.5, 0.8333, 0.356], ["H", 0.5, 0.3333, 0.356], ["H", 0.6667, 0.6667, 0.356], ["H", 0.8333, 0.0, 0.356], ["H", 0.6667, 0.1667, 0.356], ["H", 0.8333, 0.5, 0.356], ["H", 0.0, 0.8333, 0.356], ["H", 0.0, 0.3333, 0.356], ["Si", 0.0004, 0.503, 0.9995], ["Si", 0.1687, 0.8379, 0.9992], ["Si", 0.9979, 0.0005, 0.9994], ["Si", 0.1658, 0.3334, 0.9988], ["Si", 0.3278, 0.6663, 0.0005], ["Si", 0.3316, 0.1699, 0.9996], ["Si", 0.4993, 0.5017, 0.0], ["Si", 0.666, 0.8349, 0.0011], ["Si", 0.5011, 0.9974, 1.0], ["Si", 0.667, 0.3343, 0.0002], ["Si", 0.8344, 0.6697, 0.9995], ["Si", 0.8346, 0.17, 0.9998], ["C", 0.1639, 0.6688, 0.0145], ["C", 0.3352, 0.0038, 0.0136], ["C", 0.1644, 0.1668, 0.0137], ["C", 0.3319, 0.4992, 0.0138], ["C", 0.4984, 0.8314, 0.0149], ["C", 0.5006, 0.3354, 0.0138], ["C", 0.6671, 0.6673, 0.014], ["C", 0.8329, 0.0025, 0.0141], ["C", 0.6675, 0.1681, 0.014], ["C", 0.8327, 0.502, 0.0137], ["C", 0.9997, 0.8353, 0.0137], ["C", 0.0015, 0.3364, 0.0137], ["Si", 0.1658, 0.6669, 0.0572], ["Si", 0.3335, 0.0007, 0.0568], ["Si", 0.166, 0.1663, 0.057], ["Si", 0.3328, 0.4994, 0.057], ["Si", 0.4996, 0.8328, 0.0574], ["Si", 0.5002, 0.3336, 0.0571], ["Si", 0.6667, 0.6664, 0.0572], ["Si", 0.8333, 0.0007, 0.0572], ["Si", 0.6669, 0.1669, 0.0571], ["Si", 0.8333, 0.5006, 0.0571], ["Si", 0.9999, 0.8336, 0.0569], ["Si", 0.0007, 0.3341, 0.057], ["C", 0.1667, 0.5, 0.0716], ["C", 0.3333, 0.8333, 0.0716], ["C", 0.1667, 1.0, 0.0716], ["C", 0.3333, 0.3333, 0.0716], ["C", 0.5, 0.6667, 0.0716], ["C", 0.5, 0.1667, 0.0716], ["C", 0.6667, 0.5, 0.0716], ["C", 0.8333, 0.8333, 0.0716], ["C", 0.6667, 1.0, 0.0716], ["C", 0.8333, 0.3333, 0.0716], ["C", 0.0, 0.6667, 0.0716], ["C", 0.0, 0.1667, 0.0716], ["Si", 0.1667, 0.5, 0.1147], ["Si", 0.3333, 0.8333, 0.1147], ["Si", 0.1667, 1.0, 0.1147], ["Si", 0.3333, 0.3333, 0.1147], ["Si", 0.5, 0.6667, 0.1147], ["Si", 0.5, 0.1667, 0.1147], ["Si", 0.6667, 0.5, 0.1147], ["Si", 0.8333, 0.8333, 0.1147], ["Si", 0.6667, 1.0, 0.1147], ["Si", 0.8333, 0.3333, 0.1147], ["Si", 0.0, 0.6667, 0.1147], ["Si", 0.0, 0.1667, 0.1147], ["C", 0.1667, 0.6667, 0.129], ["C", 0.3333, 0.0, 0.129], ["C", 0.1667, 0.1667, 0.129], ["C", 0.3333, 0.5, 0.129], ["C", 0.5, 0.8333, 0.129], ["C", 0.5, 0.3333, 0.129], ["C", 0.6667, 0.6667, 0.129], ["C", 0.8333, 0.0, 0.129], ["C", 0.6667, 0.1667, 0.129], ["C", 0.8333, 0.5, 0.129], ["C", 0.0, 0.8333, 0.129], ["C", 0.0, 0.3333, 0.129], ["Si", 0.1667, 0.6667, 0.172], ["Si", 0.3333, 0.0, 0.172], ["Si", 0.1667, 0.1667, 0.172], ["Si", 0.3333, 0.5, 0.172], ["Si", 0.5, 0.8333, 0.172], ["Si", 0.5, 0.3333, 0.172], ["Si", 0.6667, 0.6667, 0.172], ["Si", 0.8333, 0.0, 0.172], ["Si", 0.6667, 0.1667, 0.172], ["Si", 0.8333, 0.5, 0.172], ["Si", 0.0, 0.8333, 0.172], ["Si", 0.0, 0.3333, 0.172], ["C", 1.0, 0.5, 0.1862], ["C", 0.1667, 0.8333, 0.1862], ["C", 0.0, 0.0, 0.1862], ["C", 0.1667, 0.3333, 0.1862], ["C", 0.3333, 0.6667, 0.1862], ["C", 0.3333, 0.1667, 0.1862], ["C", 0.5, 0.5, 0.1862], ["C", 0.6667, 0.8333, 0.1862], ["C", 0.5, 1.0, 0.1862], ["C", 0.6667, 0.3333, 0.1862], ["C", 0.8333, 0.6667, 0.1862], ["C", 0.8333, 0.1667, 0.1862], ["Si", 1.0, 0.5, 0.2294], ["Si", 0.1667, 0.8333, 0.2294], ["Si", 0.0, 0.0, 0.2294], ["Si", 0.1667, 0.3333, 0.2294], ["Si", 0.3333, 0.6667, 0.2294], ["Si", 0.3333, 0.1667, 0.2294], ["Si", 0.5, 0.5, 0.2294], ["Si", 0.6667, 0.8333, 0.2294], ["Si", 0.5, 1.0, 0.2294], ["Si", 0.6667, 0.3333, 0.2294], ["Si", 0.8333, 0.6667, 0.2294], ["Si", 0.8333, 0.1667, 0.2294], ["C", 0.1667, 0.6667, 0.2437], ["C", 0.3333, 0.0, 0.2437], ["C", 0.1667, 0.1667, 0.2437], ["C", 0.3333, 0.5, 0.2437], ["C", 0.5, 0.8333, 0.2437], ["C", 0.5, 0.3333, 0.2437], ["C", 0.6667, 0.6667, 0.2437], ["C", 0.8333, 0.0, 0.2437], ["C", 0.6667, 0.1667, 0.2437], ["C", 0.8333, 0.5, 0.2437], ["C", 0.0, 0.8333, 0.2437], ["C", 0.0, 0.3333, 0.2437], ["H", 0.1667, 0.6667, 0.2681], ["H", 0.3333, 0.0, 0.2681], ["H", 0.1667, 0.1667, 0.2681], ["H", 0.3333, 0.5, 0.2681], ["H", 0.5, 0.8333, 0.2681], ["H", 0.5, 0.3333, 0.2681], ["H", 0.6667, 0.6667, 0.2681], ["H", 0.8333, 0.0, 0.2681], ["H", 0.6667, 0.1667, 0.2681], ["H", 0.8333, 0.5, 0.2681], ["H", 0.0, 0.8333, 0.2681], ["H", 0.0, 0.3333, 0.2681], ["O", 0.3416, 0.6493, 0.6619], ["Lu", 0.512, 0.2494, 0.8694], ["O", 0.8284, 0.1732, 0.6618], ["Lu", 0.1718, 0.1636, 0.6954], ["O", 0.8377, 0.9529, 0.769], ["Ga", 0.3413, 0.4985, 0.6888], ["O", 0.4988, 0.3412, 0.915], ["O", 0.6863, 0.007, 0.7099], ["O", 0.8471, 0.1862, 0.9621], ["O", 0.1662, 0.2029, 0.9103], ["O", 0.2911, 0.5013, 0.761], ["O", 0.5005, 0.1525, 0.7113], ["Lu", 0.7916, 0.9044, 0.8158], ["O", 0.3763, 0.1558, 0.7837], ["O", 0.1717, 0.8407, 0.6623], ["O", 0.5304, 0.8421, 0.8959], ["Lu", 0.0385, 0.6933, 0.9305], ["Lu", 0.4996, 0.8207, 0.6906], ["O", 0.0547, 0.369, 0.8474], ["O", 0.1562, 0.4638, 0.7111], ["O", 0.316, 0.6609, 0.9641], ["Lu", 0.3968, 0.6494, 0.8004], ["O", 0.6338, 0.1858, 0.9011], ["O", 0.608, 0.4623, 0.7709], ["O", 0.0087, 0.9409, 0.8235], ["Lu", 0.2503, 0.0289, 0.8205], ["O", 0.8581, 0.002, 0.9128], ["O", 0.8837, 0.6533, 0.7838], ["Ga", 0.097, 0.4008, 0.8069], ["O", 0.1345, 0.6449, 0.893], ["O", 0.7297, 0.0468, 0.8384], ["O", 0.1547, 0.1807, 0.7515], ["O", 0.1374, 0.5878, 0.7946], ["Lu", 0.0394, 0.9489, 0.7561], ["Lu", 0.8201, 0.4761, 0.7497], ["Ga", 0.9781, 0.3458, 0.6883], ["O", 0.3361, 0.1873, 0.9622], ["O", 0.4982, 0.5031, 0.9616], ["O", 0.824, 0.6534, 0.66], ["Lu", 0.4778, 0.6979, 0.9355], ["O", 0.4526, 0.043, 0.8403], ["Ga", 0.8384, 0.9817, 0.6888], ["Lu", 0.6975, 0.5345, 0.8184], ["O", 0.6678, 0.8297, 0.9636], ["O", 0.3688, 0.5024, 0.905], ["O", 0.9949, 0.4895, 0.6623], ["O", 0.4872, 0.4912, 0.6612], ["Lu", 0.95, 0.4625, 0.8732], ["O", 0.6803, 0.677, 0.9156], ["Lu", 0.4698, 0.1241, 0.9361], ["Lu", 0.2598, 0.3693, 0.8626], ["Lu", 0.4191, 0.0102, 0.7572], ["O", 0.9776, 0.1778, 0.71], ["O", 0.9839, 0.9989, 0.9616], ["Lu", 0.2227, 0.6629, 0.744], ["O", 0.3612, 0.3555, 0.7135], ["O", 0.4957, 0.6526, 0.7159], ["O", 0.8271, 0.4931, 0.9134], ["Ga", 0.127, 0.3378, 0.7441], ["O", 0.3847, 0.6633, 0.8481], ["O", 0.1659, 0.8165, 0.8395], ["O", 0.1767, 0.3357, 0.6622], ["O", 0.6714, 0.3348, 0.9615], ["Ga", 0.8214, 0.8469, 0.9383], ["O", 0.018, 0.857, 0.8952], ["O", 0.409, 0.8153, 0.7727], ["O", 0.2687, 0.1663, 0.8591], ["O", 0.1665, 0.9734, 0.7137], ["O", 0.9947, 0.0079, 0.6623], ["Ga", 0.3344, 0.3464, 0.9353], ["O", 0.6415, 0.1267, 0.7781], ["Ga", 0.061, 0.707, 0.8042], ["O", 0.734, 0.5563, 0.718], ["O", 0.4986, 0.0027, 0.6618], ["Ga", 0.8387, 0.3429, 0.9389], ["Ga", 0.962, 0.7928, 0.8551], ["O", 0.1764, 0.8748, 0.7778], ["Lu", 0.6738, 0.6901, 0.7461], ["O", 0.9891, 0.503, 0.9618], ["Ga", 0.6678, 0.5042, 0.9328], ["Lu", 0.5616, 0.3881, 0.693], ["Lu", 0.3754, 0.3425, 0.7701], ["Ga", 0.6327, 0.1367, 0.8203], ["O", 0.0178, 0.6309, 0.7301], ["O", 0.5095, 0.4502, 0.8515], ["O", 0.6611, 0.3116, 0.6611], ["Lu", 0.5595, 0.6533, 0.873], ["O", 0.9269, 0.2869, 0.9083], ["O", 0.165, 0.323, 0.9607], ["O", 0.3448, 0.8567, 0.7151], ["O", 0.6162, 0.6996, 0.7956], ["O", 0.9819, 0.3091, 0.7725], ["Lu", 0.9739, 0.7405, 0.6946], ["Ga", 0.1762, 0.0457, 0.8943], ["Lu", 0.7212, 0.0566, 0.8884], ["O", 0.3302, 0.1532, 0.6628], ["O", 0.7609, 0.7402, 0.8491], ["Lu", 0.3266, 0.8153, 0.8708], ["O", 0.1694, 0.843, 0.9625], ["O", 0.5094, 0.9921, 0.9634], ["Lu", 0.8036, 0.1203, 0.7508], ["O", 0.8145, 0.3053, 0.7158], ["O", 0.8688, 0.8557, 0.7166], ["O", 0.2674, 0.3865, 0.8119], ["O", 0.6908, 0.3231, 0.8353], ["Ga", 0.6644, 0.1656, 0.6883], ["O", 0.3258, 0.0071, 0.8995], ["Ga", 0.3253, 0.9895, 0.6882], ["O", 0.6836, 0.8531, 0.6615], ["O", 0.9111, 0.6032, 0.8423], ["O", 0.835, 0.6756, 0.9607], ["Ga", 0.9965, 0.1745, 0.9346]]}, "definitions": "The barrier for holes is the channel's valence edge less the insulator's, and that for electrons is the insulator's conduction edge less the channel's. By our own rule, the glass's valence edge passes over one filled level for every 20 anions, which in oxides usually puts it 0.2 to 0.7 eV under the highest, and with nitrogen can put it further. Its conduction edge passes over up to as many empty levels that are spread over fewer than ten atoms.", "run_times": ["r²SCAN and HSE06 on the channel's crystal (8 atoms): 8 s on 16 vCPUs (Intel Xeon).", "melt, quench and vibrations of the glass with PET-MAD, 6 runs (105 atoms): 1,722 to 3,261 s each on 4 vCPUs (AMD EPYC).", "r²SCAN relaxation of the glass in the DFT code, 6 runs (105 atoms): 235 to 914 s each on 16 vCPUs (Intel Xeon).", "levels of the glass in the DFT code, once with HSE06 and twice with dielectric-dependent PBE0, 6 runs (105 atoms): 415 to 1,125 s each on 16 vCPUs (AMD EPYC, Intel Xeon).", "melt and quench of the insulator on the channel with PET-MAD, 10 runs (280 atoms): 706 to 1,774 s each on 16 vCPUs (AMD EPYC, Intel Xeon).", "r²SCAN relaxation of the stack in the DFT code, 10 runs (376 atoms): 276 to 804 s each on 16 vCPUs (Intel Xeon)."]}